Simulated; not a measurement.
{"material": "amorphous Ge₂₆Ga₈Te₆₆", "nominal_atomic_percent": {"Ga": 8.0, "Ge": 26.0, "Te": 66.0}, "how_its_cells_were_made": "A learned potential (a NEP) cooled 6 melts of about 100 atoms (starting temperature 1200 K) at 0.7 K/ps, under 0.3 GPa, and another, PET-MAD, annealed them. VASP, in r²SCAN+rVV10 without spin, then relaxed each glass's atoms and volume at 0 K. The melts were cooled under a load, which was chosen to bring six trial glasses near their measured densities. So fast a quench leaves more disorder than a real glass has, and the composition may really crystallise or unmix.", "cell": "Number 5 of 6. One cell's values scatter about the glass's.", "atoms_in_the_cell": {"Ga": 8, "Ge": 26, "Te": 66}, "structure": {"method": "A learned potential's quench, last relaxed in r²SCAN+rVV10 by our DFT code.", "cubic_cell_side_angstrom": 14.918, "positions_angstrom": {"Ga": [[9.83, 2.9, 14.06], [10.42, 14.39, 11.73], [3.85, 2.11, 10.94], [12.73, 10.71, 2.65], [4.39, 11.39, 0.79], [1.33, 11.06, 12.33], [10.83, 8.92, 14.73], [9.31, 6.38, 11.89]], "Ge": [[2.06, 12.29, 8.28], [0.54, 4.56, 1.93], [6.25, 7.25, 7.84], [11.41, 4.73, 6.54], [5.43, 10.44, 9.79], [7.44, 5.73, 1.21], [11.43, 9.27, 5.9], [6.8, 4.62, 10.0], [4.37, 4.26, 3.16], [12.86, 12.52, 9.79], [4.76, 14.87, 14.37], [5.8, 1.26, 8.11], [4.5, 8.17, 2.36], [10.77, 1.16, 6.23], [9.85, 12.34, 1.36], [13.7, 7.1, 8.58], [8.66, 8.0, 8.6], [13.19, 3.59, 5.21], [1.26, 4.76, 9.78], [13.03, 12.02, 13.54], [1.94, 4.7, 7.26], [0.3, 11.04, 5.62], [8.82, 13.78, 8.74], [12.53, 5.37, 14.08], [1.17, 2.88, 13.45], [11.37, 5.22, 1.38]], "Te": [[6.06, 7.85, 0.22], [9.22, 0.36, 13.86], [12.45, 4.84, 8.94], [3.67, 13.77, 1.52], [1.33, 9.89, 7.72], [2.34, 5.94, 3.29], [7.99, 4.76, 13.44], [13.28, 9.48, 0.43], [9.27, 3.28, 6.22], [0.26, 7.01, 10.73], [6.23, 1.98, 0.22], [2.46, 11.55, 4.22], [6.26, 13.76, 8.98], [13.9, 1.97, 14.83], [10.42, 6.83, 5.42], [9.79, 7.3, 1.67], [10.04, 3.09, 1.74], [6.51, 2.14, 10.81], [5.6, 4.73, 7.74], [5.0, 11.08, 13.18], [12.22, 9.22, 8.43], [13.86, 9.14, 4.45], [6.52, 13.39, 13.11], [10.29, 10.92, 3.47], [0.2, 5.71, 14.47], [12.99, 14.38, 11.79], [11.61, 7.4, 12.62], [5.54, 10.68, 6.99], [12.39, 1.3, 4.21], [8.29, 10.41, 7.26], [3.2, 1.41, 8.48], [6.28, 1.11, 5.42], [3.88, 2.05, 4.59], [9.68, 1.2, 9.72], [13.95, 10.47, 11.26], [13.32, 5.51, 3.23], [3.18, 13.42, 6.14], [9.35, 5.02, 9.67], [3.29, 12.09, 10.6], [9.48, 13.82, 6.2], [9.51, 12.14, 10.67], [14.04, 13.39, 5.76], [0.88, 2.0, 2.0], [2.78, 0.5, 12.71], [5.56, 6.55, 11.57], [11.89, 14.0, 0.96], [0.19, 2.6, 10.86], [7.85, 8.51, 11.26], [6.67, 12.59, 4.05], [11.97, 3.3, 12.62], [3.23, 4.62, 11.61], [6.35, 5.65, 4.04], [0.26, 6.66, 6.5], [4.46, 4.02, 0.54], [0.34, 2.65, 6.43], [7.9, 13.99, 2.02], [5.34, 8.08, 5.56], [0.04, 13.88, 8.58], [6.37, 10.35, 2.25], [13.96, 13.03, 2.65], [12.16, 1.18, 8.47], [2.4, 9.6, 1.04], [4.16, 8.03, 9.49], [9.28, 10.91, 14.11], [2.39, 8.8, 13.31], [0.66, 12.71, 14.19]]}}, "density": {"method": "The volume that VASP's r²SCAN+rVV10 gave after the learned potential's quench.", "known_error": "It was about 4% under the measured density in 32 chalcogenide glasses and films.", "g_per_cm3": 5.44}, "thermal_conductivity": {"method": "Calculated by the harmonic theory of Allen and Feldman, in r²SCAN+rVV10 without spin, by our plane-wave PAW DFT code. That relaxed the cell's atoms again at its volume, to 0.003 eV/Å, and found its force constants by perturbation theory, at 420 eV and Γ. They were interpolated to 4×4×4 wavevectors. The long-ranged forces of the Born charges are left out in this cell, where the filled and empty levels at that k-point, which may be a defect's, lie within 0.5 eV, and the levels there are smeared by 0.05 eV. A mode's diffusivity sums its couplings to the others by the heat flux, and we gave that sum's delta function a Gaussian's standard deviation of 0.29 meV, which is four spacings of the lower half of the modes. The modes have Bose–Einstein statistics, and the structure is frozen at every temperature. Anharmonicity, the long free paths of sound waves, any electrons' heat and a film's interfaces are left out.", "known_error": "It usually reads low, and it failed its check on changes. For about 35 chalcogenide glasses and films at room temperature, it gave a median of about 0.75 of the measured value, and 0.6 to 1.15 for eight in ten. Most bulk selenides read about 0.7, as did Ge₂Sb₂Te₅, the best-measured film, while one laboratory's films and two Te-rich glasses mostly read high. It followed the changes among bulk Ge–Ga–Se glasses, but among like tellurides it did worse than assuming none. Other temperatures are unchecked, and many such glasses soften or crystallise below 600 K.", "at_300_k_w_per_m_k": 0.122, "along_x_y_and_z_at_300_k_w_per_m_k": [0.123, 0.114, 0.129], "by_temperature_w_per_m_k": {"100 K": 0.115, "150 K": 0.119, "200 K": 0.121, "250 K": 0.121, "300 K": 0.122, "400 K": 0.122, "500 K": 0.123, "600 K": 0.123}, "notes_on_the_results": {"cautions": ["It had an imaginary mode of 8.1 cm⁻¹ at Γ, and was pushed along that and relaxed again."]}}, "run_times": ["r²SCAN+rVV10 relaxation, perturbation theory and Allen–Feldman sums in our DFT code (100 atoms): 8,681 s on 16 vCPUs (AMD EPYC)."]}